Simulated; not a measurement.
{"material": "ScNi₂Ga on ZnO(10-10)", "family": "contacts to zinc oxide and gallium oxide", "design": {"semiconductor": "ZnO", "face": "(10-10)", "contact": "ScNi2Ga"}, "name": "ScNi₂Ga on ZnO(10-10)", "semiconductor": "ZnO", "semiconductor_face": "(10-10)", "contact": "ScNi2Ga", "contact_structure": "relaxed from COD 1523490", "contact_space_group": "Fm-3m", "spin": "none, so any magnetic order is left out", "terminating_element": null, "segregated_element": null, "method": "Periodic cells of alternating semiconductor and contact, each with two interfaces and its own orientation of the contact, which takes the strain. The learned potential PET-MAD chose each cell's endings and arrangement. Our DFT code then relaxed all but the semiconductor's middle in r²SCAN (PAW, 480 eV). A barrier joins r²SCAN's Fermi level to the bulk's HSE06 band edges through the electrostatic potential in that middle, with spin–orbit coupling in the valence edge. It and the interface energy are means of the cell's two interfaces. The interface energy is against the bulk semiconductor and the strained contact, whose strain energy is the learned potential's, at the chemical potentials given, and against the pure element for any added atoms. A relaxation has settled once its forces are under 0.12 eV/Å and the next step promises under 0.03 eV, or once they are under 0.35 eV/Å and two steps have gained under 0.03 eV.", "check_against_measurements": {"summary": "This method failed its comparison with measurements on such contacts. Against published electron barriers of 28 contacts on ZnO and β-Ga₂O₃, it was 0.57 eV off (root mean square), and 0.28 eV too low on average. The difference between two contacts was 0.75 eV off, which is worse than the 0.25 eV of predicting none, as it makes barriers vary with the metal far more than measured ones do. Compounds and interface energies are unchecked. That comparison came before the search was made to favour stoichiometric faces, and a rerun of most of its cases was still worse than predicting none. The calculated gaps of ZnO and β-Ga₂O₃ are only 2.50 and 4.19 eV, against a measured 3.35 (as quoted in Allen's thesis, University of Canterbury, 2008) and 4.88 (as quoted by Mock et al., Physical Review B 96, 245205, 2017), so hole barriers are probably too low. So these values are this method's, and aren't known to be a real contact's.", "properties": {}}, "notes": ["every interface is clean and at 0 K; the search lets the outer 3 to 4 Å of each crystal mix, which for a reactive metal can take up most or all of the contact, as that may be only 11 Å thick", "the search is short and can miss the lowest arrangement, and the barriers have no image lowering or band bending", "the k-mesh is shifted to leave out the zone's centre, so states at a band's very edge aren't sampled; a negative barrier means that the Fermi level lies in the band, and its size is rough", "VASP supplied the band edges' small steps from the k-mesh to the true extrema, and the spin–orbit shift"], "caution": "Some of these results are doubtful; see the notes after them.", "electron_barrier_eV": -0.18, "hole_barrier_eV": 2.68, "hse06_band_gap_eV": 2.5, "interface_energy_J_per_m2": -2.56, "values_are": "means over the cells", "cells_without_a_result": 0, "barrier_standard_error_eV": 0.27, "barrier_standard_error_is": "from the 0.27 eV by which such a contact's cells usually scatter", "chemical_potentials_against_the_elements_eV": {"Zn": -1.64, "O": -1.64, "Sc": -0.76, "Ni": -0.38, "Ga": -0.76}, "cells": [{"contact_face": "(110)", "contact_strains_percent": [6.9, -6.3], "area_angstrom2": 50.8, "formula": "Ga14Ni28O49Sc16Zn44", "electron_barrier_eV": -0.18, "hole_barrier_eV": 2.68, "interface_energy_J_per_m2": -2.56, "rough_electron_barriers_at_the_semiconductors_upper_and_lower_faces_from_the_field_in_its_middle_eV": [-0.32, -0.04], "k_mesh": [4, 4, 1], "largest_force_eV_per_angstrom": 0.116, "relaxation_settled": true, "thickest_mixed_layer_angstrom": 3.4, "contact_atoms": 58, "contact_atoms_over_3.6_angstrom_from_the_semiconductors": 28, "structure_from_the_learned_potential": {"lattice_angstrom": [[3.239, 5.226, 0.0], [-6.478, 5.226, 0.0], [-1.425, 1.69, 38.011]], "species": ["Ni", "Sc", "Ga", "Ga", "Ni", "Ni", "Sc", "Ni", "Ni", "Ga", "Ni", "Ni", "Ga", "Zn", "O", "Ni", "Sc", "Sc", "Sc", "O", "O", "O", "O", "O", "O", "Zn", "Zn", "Zn", "Zn", "O", "Zn", "O", "Zn", "O", "O", "O", "O", "Zn", "Zn", "Zn", "Zn", "O", "Zn", "O", "Zn", "O", "Zn", "O", "Zn", "O", "Zn", "O", "Zn", "O", "Zn", "O", "Zn", "O", "Zn", "O", "Zn", "O", "Zn", "O", "Zn", "O", "Zn", "O", "Zn", "O", "Zn", "O", "Zn", "O", "Zn", "O", "Zn", "O", "Zn", "O", "Zn", "O", "Zn", "O", "Zn", "O", "Zn", "O", "Zn", "Zn", "Zn", "O", "O", "O", "O", "Zn", "Zn", "O", "Zn", "O", "Zn", "O", "O", "Sc", "Zn", "O", "O", "O", "Sc", "O", "Sc", "Zn", "Ga", "Ni", "Ni", "Ga", "Ni", "Zn", "Ni", "Ni", "Sc", "Ni", "Ni", "Ga", "Sc", "Ga", "Ni", "Ni", "Ni", "Ga", "Ga", "Sc", "Sc", "Ni", "Ni", "Ni", "Ni", "Ga", "Ga", "Sc", "Sc", "Ni", "Ni", "Ni", "Ni", "Ga", "Ga", "Sc", "Sc", "Ni", "Ni"], "cartesian_positions_angstrom": [[-3.976, 5.788, -15.369], [0.8, 2.811, -15.11], [-0.569, 8.494, -14.968], [2.117, 5.52, -14.877], [-2.824, 7.72, -14.515], [-1.768, 2.498, -14.056], [-2.014, 5.25, -13.801], [-5.395, 4.665, -13.814], [2.23, 3.941, -13.079], [-4.38, 6.713, -13.046], [0.505, 5.822, -12.807], [-0.248, 1.085, -12.714], [-0.03, 3.531, -12.575], [-1.085, 7.814, -12.529], [-3.081, 5.549, -11.963], [-1.927, 2.566, -11.693], [-4.787, 5.168, -10.647], [-1.629, 5.316, -10.504], [1.633, 5.23, -10.459], [-1.621, 8.404, -10.38], [1.614, 3.314, -10.12], [-1.683, 3.394, -9.997], [0.1, 0.555, -9.439], [-0.0, 5.842, -9.346], [-3.28, 5.826, -9.346], [0.016, 2.565, -9.332], [-3.247, 7.84, -9.341], [-0.085, 7.827, -9.251], [-3.214, 10.416, -7.459], [-0.008, 3.183, -7.466], [-0.004, 5.153, -7.423], [-3.217, 8.439, -7.483], [-3.246, 5.197, -7.426], [-3.267, 3.221, -7.426], [1.63, 5.821, -6.579], [-1.617, 5.826, -6.551], [-4.861, 5.849, -6.55], [-4.849, 7.828, -6.524], [-1.627, 2.578, -6.515], [-1.637, 7.802, -6.484], [-1.62, 5.219, -4.64], [-1.62, 3.241, -4.684], [-4.859, 5.233, -4.646], [-1.622, 8.481, -4.667], [1.622, 5.23, -4.653], [1.621, 3.252, -4.687], [-3.239, 2.62, -3.74], [0.0, 5.866, -3.74], [-3.239, 7.846, -3.74], [-3.239, 5.866, -3.74], [0.0, 2.62, -3.74], [0.0, 0.64, -3.74], [0.0, 5.233, -1.87], [0.0, 3.253, -1.87], [-3.239, 5.233, -1.87], [-3.239, 3.253, -1.87], [0.0, 0.008, -1.87], [-3.239, 8.479, -1.87], [-1.619, 2.62, -0.935], [1.619, 5.866, -0.935], [-1.619, 7.846, -0.935], [-1.619, 5.866, -0.935], [1.619, 2.62, -0.935], [-4.858, 5.866, -0.935], [1.619, 5.233, 0.935], [1.619, 3.253, 0.935], [-1.619, 5.233, 0.935], [-1.619, 3.253, 0.935], [-4.858, 5.233, 0.935], [-1.619, 8.479, 0.935], [0.0, 2.62, 1.87], [0.0, 0.64, 1.87], [-3.239, 2.62, 1.87], [0.0, 5.866, 1.87], [-3.239, 7.846, 1.87], [-3.239, 5.866, 1.87], [0.0, 0.008, 3.74], [-3.239, 8.479, 3.74], [0.0, 5.233, 3.74], [0.0, 3.253, 3.74], [-3.239, 5.233, 3.74], [-3.239, 3.253, 3.74], [1.618, 2.622, 4.639], [-4.863, 5.869, 4.681], [-1.618, 2.615, 4.65], [1.624, 5.86, 4.703], [-1.618, 7.831, 4.627], [-1.62, 5.855, 4.681], [-4.874, 5.193, 6.491], [-1.618, 5.178, 6.502], [1.621, 5.216, 6.534], [-1.608, 3.197, 6.584], [-1.61, 8.448, 6.531], [1.615, 3.234, 6.548], [-3.25, 5.825, 7.424], [-3.238, 7.798, 7.391], [-0.011, 7.789, 7.432], [-0.019, 5.82, 7.463], [0.029, 2.587, 7.475], [0.026, 0.579, 7.556], [-3.318, 5.252, 9.258], [0.081, 3.235, 9.387], [-3.179, 8.413, 9.295], [-3.254, 10.436, 9.518], [0.005, 5.218, 9.328], [-3.314, 3.24, 9.387], [1.565, 6.114, 10.011], [-1.684, 5.81, 10.193], [-1.606, 2.787, 10.395], [-4.818, 5.89, 10.331], [-1.663, 7.82, 10.518], [-4.764, 7.884, 10.646], [-2.064, 5.546, 12.237], [-4.582, 4.999, 12.175], [-3.688, 9.283, 12.36], [0.432, 3.76, 12.663], [0.329, 6.198, 12.813], [-0.463, 1.211, 12.972], [-1.907, 3.251, 12.859], [-1.37, 7.891, 13.055], [-3.984, 7.155, 13.674], [-3.441, 4.464, 14.333], [1.531, 4.843, 14.625], [-2.547, 9.799, 14.421], [-1.021, 5.088, 14.725], [0.765, 7.394, 14.917], [0.094, 2.629, 14.918], [-3.79, 8.328, 15.976], [-0.07, 6.232, 16.916], [-2.51, 6.03, 16.913], [0.627, 3.884, 16.865], [2.656, 6.107, 16.769], [-1.243, 8.689, 16.69], [-1.831, 3.542, 16.811], [-4.634, 6.117, 15.922], [-0.209, 1.835, 19.247], [-3.482, 4.733, 18.821], [-2.606, 9.826, 19.181], [0.686, 7.481, 18.84], [-0.986, 4.747, 19.007], [-4.238, 7.423, 18.56], [-1.724, 7.417, 19.084], [1.526, 5.044, 18.874], [-0.007, 6.199, 20.921], [-3.357, 8.341, 21.368], [0.834, 3.516, 20.663], [-2.407, 6.086, 21.087], [-0.771, 8.689, 21.169], [2.47, 5.773, 21.399], [-4.726, 6.172, 20.74], [-1.528, 2.959, 21.05]]}, "structure_relaxed_in_r2scan": {"lattice_angstrom": [[3.239, 5.226, 0.0], [-6.478, 5.226, 0.0], [-1.405, 1.627, 38.027]], "species": ["Ni", "Sc", "Ga", "Ga", "Ni", "Ni", "Sc", "Ni", "Ni", "Ga", "Ni", "Ni", "Ga", "Zn", "O", "Ni", "Sc", "Sc", "Sc", "O", "O", "O", "O", "O", "O", "Zn", "Zn", "Zn", "Zn", "O", "Zn", "O", "Zn", "O", "O", "O", "O", "Zn", "Zn", "Zn", "Zn", "O", "Zn", "O", "Zn", "O", "Zn", "O", "Zn", "O", "Zn", "O", "Zn", "O", "Zn", "O", "Zn", "O", "Zn", "O", "Zn", "O", "Zn", "O", "Zn", "O", "Zn", "O", "Zn", "O", "Zn", "O", "Zn", "O", "Zn", "O", "Zn", "O", "Zn", "O", "Zn", "O", "Zn", "O", "Zn", "O", "Zn", "O", "Zn", "Zn", "Zn", "O", "O", "O", "O", "Zn", "Zn", "O", "Zn", "O", "Zn", "O", "O", "Sc", "Zn", "O", "O", "O", "Sc", "O", "Sc", "Zn", "Ga", "Ni", "Ni", "Ga", "Ni", "Zn", "Ni", "Ni", "Sc", "Ni", "Ni", "Ga", "Sc", "Ga", "Ni", "Ni", "Ni", "Ga", "Ga", "Sc", "Sc", "Ni", "Ni", "Ni", "Ni", "Ga", "Ga", "Sc", "Sc", "Ni", "Ni", "Ni", "Ni", "Ga", "Ga", "Sc", "Sc", "Ni", "Ni"], "cartesian_positions_angstrom": [[-4.06, 5.835, -15.365], [0.713, 2.893, -15.184], [-0.56, 8.554, -15.067], [2.088, 5.56, -14.907], [-2.802, 7.71, -14.499], [-1.812, 2.509, -14.067], [-2.053, 5.222, -13.802], [-5.342, 4.624, -13.745], [2.239, 3.957, -13.137], [-4.42, 6.754, -13.078], [0.516, 5.782, -12.813], [-0.24, 1.056, -12.723], [-0.022, 3.497, -12.594], [-0.959, 7.758, -12.69], [-3.095, 5.526, -11.972], [-1.911, 2.565, -11.674], [-4.769, 5.161, -10.65], [-1.626, 5.354, -10.526], [1.645, 5.228, -10.499], [-1.62, 8.455, -10.248], [1.612, 3.331, -10.06], [-1.674, 3.426, -9.971], [0.096, 0.57, -9.431], [0.016, 5.848, -9.34], [-3.267, 5.846, -9.342], [0.009, 2.57, -9.338], [-3.25, 7.851, -9.321], [-0.063, 7.831, -9.248], [-3.213, 10.423, -7.492], [-0.011, 3.184, -7.451], [-0.002, 5.152, -7.456], [-3.22, 8.449, -7.446], [-3.242, 5.202, -7.452], [-3.26, 3.228, -7.408], [1.63, 5.82, -6.577], [-1.612, 5.829, -6.549], [-4.859, 5.849, -6.548], [-4.852, 7.83, -6.528], [-1.626, 2.577, -6.518], [-1.632, 7.807, -6.489], [-1.619, 5.219, -4.658], [-1.62, 3.242, -4.67], [-4.86, 5.233, -4.664], [-1.621, 8.481, -4.653], [1.622, 5.229, -4.672], [1.619, 3.25, -4.671], [-3.239, 2.62, -3.74], [0.0, 5.866, -3.74], [-3.239, 7.846, -3.74], [-3.239, 5.866, -3.74], [0.0, 2.62, -3.74], [0.0, 0.64, -3.74], [0.0, 5.233, -1.87], [0.0, 3.253, -1.87], [-3.239, 5.233, -1.87], [-3.239, 3.253, -1.87], [0.0, 0.008, -1.87], [-3.239, 8.479, -1.87], [-1.619, 2.62, -0.935], [1.619, 5.866, -0.935], [-1.619, 7.846, -0.935], [-1.619, 5.866, -0.935], [1.619, 2.62, -0.935], [-4.858, 5.866, -0.935], [1.619, 5.233, 0.935], [1.619, 3.253, 0.935], [-1.619, 5.233, 0.935], [-1.619, 3.253, 0.935], [-4.858, 5.233, 0.935], [-1.619, 8.479, 0.935], [0.0, 2.62, 1.87], [0.0, 0.64, 1.87], [-3.239, 2.62, 1.87], [0.0, 5.866, 1.87], [-3.239, 7.846, 1.87], [-3.239, 5.866, 1.87], [0.0, 0.008, 3.74], [-3.239, 8.479, 3.74], [0.0, 5.233, 3.74], [0.0, 3.253, 3.74], [-3.239, 5.233, 3.74], [-3.239, 3.253, 3.74], [1.618, 2.626, 4.66], [-4.864, 5.87, 4.671], [-1.618, 2.614, 4.672], [1.624, 5.858, 4.697], [-1.618, 7.83, 4.646], [-1.62, 5.852, 4.669], [-4.881, 5.197, 6.5], [-1.618, 5.177, 6.507], [1.622, 5.226, 6.554], [-1.611, 3.194, 6.587], [-1.613, 8.452, 6.528], [1.613, 3.239, 6.55], [-3.251, 5.832, 7.408], [-3.238, 7.805, 7.424], [-0.022, 7.8, 7.467], [-0.028, 5.831, 7.455], [0.03, 2.584, 7.506], [0.027, 0.574, 7.564], [-3.31, 5.279, 9.254], [0.07, 3.249, 9.388], [-3.171, 8.419, 9.3], [-3.257, 10.435, 9.553], [-0.019, 5.222, 9.334], [-3.34, 3.269, 9.379], [1.546, 6.133, 9.959], [-1.693, 5.85, 10.19], [-1.633, 2.799, 10.393], [-4.804, 5.903, 10.318], [-1.672, 7.86, 10.586], [-4.762, 7.896, 10.695], [-2.028, 5.564, 12.258], [-4.546, 5.004, 12.207], [-3.708, 9.3, 12.381], [0.396, 3.74, 12.67], [0.355, 6.163, 12.786], [-0.481, 1.25, 12.974], [-2.004, 3.267, 12.833], [-1.311, 7.885, 13.11], [-3.976, 7.166, 13.705], [-3.398, 4.536, 14.422], [1.55, 4.824, 14.616], [-2.523, 9.845, 14.399], [-0.984, 5.103, 14.734], [0.772, 7.392, 14.882], [0.082, 2.655, 14.895], [-3.78, 8.36, 15.979], [-0.043, 6.259, 16.918], [-2.525, 5.981, 16.869], [0.61, 3.872, 16.869], [2.633, 6.114, 16.774], [-1.248, 8.661, 16.664], [-1.834, 3.474, 16.803], [-4.676, 6.173, 15.968], [-0.197, 1.813, 19.256], [-3.502, 4.734, 18.791], [-2.607, 9.841, 19.181], [0.713, 7.476, 18.84], [-0.993, 4.708, 18.994], [-4.217, 7.449, 18.562], [-1.676, 7.472, 19.035], [1.537, 5.046, 18.885], [-0.011, 6.186, 20.888], [-3.368, 8.313, 21.41], [0.836, 3.518, 20.678], [-2.424, 6.105, 20.976], [-0.719, 8.707, 21.13], [2.447, 5.702, 21.43], [-4.729, 6.214, 20.737], [-1.5, 2.858, 21.048]]}}], "notes_on_the_results": {"known_limit": "This design's search didn't favour stoichiometric faces.", "notes": ["in cell 1 one or more of the contact's atoms have at least four O neighbours, as in their oxide, which the mixed layer's thickness can miss; the barrier is that of this reacted interface", "in cell 1 the two interfaces together hold much more O than the semiconductor's formula gives, as the search could add and remove atoms; a real contact with less O to draw on could have another barrier", "the chemical potentials given are in the middle of the range that the two crystals allow; the search could add or remove atoms at those, as if from a reservoir, and the interface energy includes what that gained; had the two crystals been their only source, with pure elements left over, the same cells would give about −0.8 J/m², or less if those elements reacted in turn", "at electron barriers under 0.37 eV the Fermi level is inside r²SCAN's own conduction band, whose electrons may hold the barrier up", "in its cell the two crystals have mixed, so the interface isn't abrupt: the barrier there is that of the mixed layer found, and not of the contact's own crystal and face, and the interface energy includes the heat of that reaction, as far as this thin cell and short search let it go"]}, "run_times": ["structure search with the learned potential PET-MAD (151 atoms): 808 s on 16 vCPUs (AMD EPYC).", "r²SCAN relaxation in our DFT code (151 atoms): 184 s on 16 vCPUs (AMD EPYC).", "r²SCAN single point in our DFT code (151 atoms): 872 s on 16 vCPUs (Intel Xeon)."]}